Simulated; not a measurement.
{"formula": "RbNpF6", "space_group": "R-3", "property": "band gap", "method": {"name": "HSE06, without phonons or spin–orbit coupling", "program": "dft", "known_error": "We have no test on such magnets, and in our tests on four magnetic dioxides of actinides HSE06 missed the measured gap by 0.3 eV on average."}, "notes": ["The least direct gap is taken within one spin.", "Spin–orbit coupling, which is left out, splits a partly filled f shell, and may change this gap markedly.", "Coordinates of k are in the reciprocal axes of the conventional cell.", "The remaining notes are on the crystal's structure and ground state.", "A partly filled 5f shell has several states in r²SCAN, and a calculation can end in one that is up to 0.1 eV per atom above the lowest, with another gap and another ranking of the magnetic orders.", "The ground state's moments on neptunium are the spins alone, without the orbital moments that spin–orbit coupling brings. The real moments on neptunium, and their order, may be quite different, or they may vanish.", "r²SCAN puts the filled 5f levels of neptunium too high and the empty ones too low, so the real gap may be much wider than r²SCAN's, as it was by 1.5 to 2 eV in our tests of three dioxides.", "r²SCAN can choose the wrong magnetic order, or give one to a crystal that really has none."], "caution": "The crystal's structure or ground state is in some doubt; see the notes after the results.", "values": {"band_gap_eV": 3.52, "gap_type": "indirect, but nearly direct", "valence_top_at": "zone-boundary point k = (0, 1, 0.5)", "conduction_bottom_at": "zone-boundary point k = (0.5, 0, 0.5)", "least_direct_gap_eV": 3.54, "least_direct_gap_at": "zone-boundary point k = (0.5, 0, 0.5)", "band_gap_with_spin_orbit_eV": null}, "structure": {"cell": {"a": 7.746, "c": 7.938}, "sites": [["Rb", "3a", 0, 0, 0], ["Np", "3b", 0, 0, 0.5], ["F", "18f", 0.0512, 0.2342, 0.6571]], "relaxed_in": "r²SCAN", "starting_structure": "a calculated one from the Alexandria database"}, "ground_state": {"method": "r²SCAN", "program": "dft", "energy_above_hull_meV_per_atom": 0, "band_gap_eV": 1.29, "band_gap_with_spin_orbit_eV": 1.13, "magnetic_order": "ferromagnetic", "kind_of_order_is_decided_in_this_method": false}, "notes_on_the_results": {"notes": ["Both edges belong to the majority spin.", "HSE06 with spin–orbit coupling isn't set up here for magnets. The change that the coupling makes in r²SCAN would leave a gap of 3.37 eV, but what it does to this partly filled shell there needn't hold in HSE06.", "The remaining notes are on the crystal's structure and ground state.", "Learned potentials relaxed some other structures of this formula and put them higher, and DFT didn't calculate them, so one may still be lower.", "The magnetic order is undecided, since the lowest states are too close to rank with confidence.", "A distortion to a lower symmetry strains the crystal by up to 2.5% and shifts atoms by up to 0.05 Å, which is averaged out in the structure that is given."]}, "run_times": {"this_property": ["HSE06 single point with band energies, 2 runs (8 atoms, 54 k-points, bands at 7 k-points, spin-polarised): 4.0 to 5.0 min each on 16 vCPUs.", "PBEsol+U single point, 2 runs (8 atoms, 3×3×3 k-mesh, spin-polarised): 4 to 10 s each on 4 vCPUs (AMD EPYC).", "PBEsol+U search for the lowest filling of the orbitals (8 atoms, 3×3×3 k-mesh, spin-polarised, light settings): 18 s on 4 vCPUs (AMD EPYC).", "Together these used 2.4 vCPU-hours."]}}